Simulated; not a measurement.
{"formula": "CePa2O7", "space_group": "R-3m", "property": "effective masses", "method": {"name": "r²SCAN without spin–orbit coupling or phonons, as the bare bands' conductivity masses, averaged over each edge's carriers at 300 K", "program": "The DFT code and BoltzTraP2 26.3.1"}, "notes": ["A carrier's mass is the harmonic mean over directions.", "The distance to the next band is the least at one k-point, among the states within 0.1 eV of the edge.", "Values are capped at 50 mₑ. A heavier mass is only rough, and the interpolation's noise can make it far too light.", "In reality an actinide's 5f bands are much changed by spin–orbit coupling and by correlation, which are left out, so the figures for any edge that is made of them are only a rough guide.", "Coordinates of k are in the reciprocal axes of the conventional cell.", "The remaining notes are on the crystal's structure and ground state.", "Few compounds of Pa have been made, so a missing competing phase is likelier than usual.", "Where empty 5f levels set the gap, that in r²SCAN can be far narrower than a hybrid functional's, and we haven't tested it against measurement.", "With spin–orbit coupling a gap in r²SCAN is usually too narrow, so it needn't be nearer the real one than the gap without."], "caution": "Some of these results are doubtful; see the notes after them.", "values": {"electron_mass_mₑ": 9.9, "electron_masses_by_direction_mₑ": {"in the ab plane": 6.6, "along c": "over 50"}, "electron_density_of_states_mass_mₑ": 19, "effective_density_of_conduction_states_at_300_K_per_cm3": 2.1e+21, "conduction_bottom_at": "zone-boundary point k = (0.5, 0, 0.5)", "distance_to_the_next_conduction_band_eV": 0.0, "hole_mass_mₑ": 4.4, "hole_masses_by_direction_mₑ": {"in the ab plane": 3.1, "along c": 26}, "hole_density_of_states_mass_mₑ": 15, "effective_density_of_valence_states_at_300_K_per_cm3": 1.5e+21, "valence_top_at": "near k = (0.31, 0, 0.92)", "distance_to_the_next_valence_band_eV": 0.32}, "structure": {"cell": {"a": 3.866, "c": 31.362}, "sites": [["Ce", "3a", 0, 0, 0], ["Pa", "6c", 0, 0, 0.4334], ["O", "3b", 0, 0, 0.5], ["O", "6c", 0, 0, 0.0737], ["O", "6c", 0, 0, 0.2212], ["O", "6c", 0, 0, 0.3588]], "relaxed_in": "r²SCAN", "starting_structure": "a calculated one from the Alexandria database"}, "ground_state": {"method": "r²SCAN", "program": "dft", "energy_above_hull_meV_per_atom": 0, "magnetic_order": "none"}, "notes_on_the_results": {"notes": ["Electrons, whose edge lies at the zone-boundary point k = (0.5, 0, 0.5): 6.62 mₑ in the ab plane and 3500 along c, with a harmonic mean of 9.92. Their density-of-states mass, with all bands and valleys, is 19.1 mₑ. At the edge's own wavevector, the next band lies 0.07 eV higher. Among the states within 0.1 eV of the edge, that vertical distance falls to zero.", "The gap of these bands, 1.65 eV, is well under HSE06's with spin–orbit coupling, 2.79, so their edges may be other states than the real ones, or have other shapes.", "The conduction band may be cerium's 4f, which r²SCAN misplaces."], "on_the_method": {"known_error": "We have no test on bands as narrow as its electrons' and holes', whose masses depend strongly on the functional, and whose real carriers often hop as small polarons."}}, "run_times": {"this_property": ["r²SCAN single point with band energies, 3 runs (10 atoms, 100 k-points): from 7 s (bands at 1 k-point) to 18 s (bands at 51 k-points) on 4 vCPUs, summing to 33 s.", "r²SCAN single point with band energies, 3 runs (10 atoms, 100 k-points): from 6 s (bands at 278 k-points) to 21 s (bands at 320 k-points) on 16 vCPUs, summing to 43 s.", "BoltzTraP2, band interpolation and Boltzmann transport (10 atoms, 8 bands, 338 irreducible k-points): 9 s on 4 vCPUs (Intel Xeon).", "Together these used 14 vCPU-minutes."]}}